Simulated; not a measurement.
{"formula": "MgHg3Te4", "space_group": "P-43m", "property": "point defect", "of": {"defect": "interstitial Hg"}, "method": {"name": "r²SCAN+rVV10 supercell at one k-point, searched from several starting structures in PBEsol, corrected for its size, and set against HSE06's band edges", "program": "VASP 6.6.1, with our DFT code for the band edges and the permittivity, and pydefect 0.10.1 for the correction", "known_error": "This sort of defect wasn't checked systematically, but donors' levels deeper than 0.1 eV were 0.4 eV from measured ones on average, and anion vacancies' 0.6 eV; formation energies were 0.5 eV off for Schottky and Frenkel pairs, nearly all in halides, and a like calculation of neutral oxygen vacancies was 0.8 eV off."}, "notes": ["Charges from +2 to 0 were calculated, in a supercell of 48 atoms whose images lie 11.3 Å apart. There, at one mean-value k-point, away from Γ, VASP relaxed 17 defect structures with PBEsol, and then, with r²SCAN+rVV10, the best at each charge that the defect held. A relaxation stops, often at its first step in the second functional, once it is predicted to gain under 4 meV more in the first or 8 meV in the second, and that gain is counted. One that runs out of steps may have up to 50 meV left. The size correction (after Kumagai and Oba) uses a static permittivity of 16.8, from our DFT code's perturbation theory with r²SCAN. That functional gives this crystal a direct gap of only 0.40 eV, so the permittivity is a rough one, from a coarse k-mesh that avoids the points of high symmetry.", "Only its likeliest places were calculated, so a lower one may have been missed. Only the nearest neighbours are listed, so longer bonds may be left out.", "The remaining notes are on the crystal's structure and ground state.", "The ground state's two gaps alone don't show whether spin–orbit coupling has inverted the bands.", "With spin–orbit coupling a gap in r²SCAN+rVV10 is usually too narrow, unless the bands are inverted, so it needn't be nearer the real one than the gap without."], "caution": "Some of these results are doubtful; see the notes after them.", "structure": {"cell": {"a": 6.504}, "sites": [["Mg", "1a", 0, 0, 0], ["Hg", "3c", 0, 0.5, 0.5], ["Te", "4e", 0.2473, 0.2473, 0.2473]], "relaxed_in": "r²SCAN+rVV10", "starting_structure": "a calculated one, made by putting other elements into a structure from the Materials Project or the Crystallography Open Database and relaxing it with the learned potential PET-OMat"}, "values": {"host_band_gap_eV": 0.77, "stable_charges": [2, 1, 0], "further_charges_may_be_stable": true, "transition_levels": [{"charges": "+2/+1", "above_valence_band_eV": 0.75, "below_conduction_band_eV": 0.01, "kind": "shallow donor"}, {"charges": "+1/0", "above_valence_band_eV": 0.76, "below_conduction_band_eV": 0.0, "kind": "shallow donor"}], "formation_energy_with_fermi_level_at_valence_band_top_eV": {"+2": -0.3, "+1": 0.46, "0": 1.22}, "formation_energy_with_fermi_level_in_mid_gap_eV": 0.47, "growth_for_these_energies": {"favours_the_defect": "most", "chemical_potentials_from_elements_at_0_K_eV": {"Hg": 0.0}, "in_equilibrium_with": ["the phases into which the crystal would decompose, in its place", "elemental Hg"]}, "opposite_growth": {"chemical_potentials_from_elements_at_0_K_eV": {"Hg": -0.23}, "in_equilibrium_with": ["the phases into which the crystal would decompose, in its place", "solid HgTe from the Materials Project", "solid MgTe from the Materials Project", "solid MgTe₂ from the Materials Project"], "adds_to_formation_energy_eV": 0.23}}, "ground_state": {"method": "r²SCAN+rVV10", "program": "our DFT code", "energy_above_hull_meV_per_atom": 13, "magnetic_order": "none"}, "notes_on_the_results": {"notes": ["Aligned by the mean electrostatic potential, HSE06's valence-band top lies 0.21 eV below r²SCAN+rVV10's, and its conduction-band bottom 0.19 eV above r²SCAN+rVV10's, whose gap is 0.36 eV with the supercell's settings. These values leave out spin–orbit coupling, which narrows the ground state's gap by 0.24 eV. Unless it is said below, a deep level stays put while those edges move, so its depth changes by that edge's shift.", "The level (+2/+1) is shallow: no deeper state of its electron was found by a search that began in PBEsol, and a hydrogen-like model with a calculated band mass of 0.07 free-electron masses binds it by roughly 0.013 eV. The level (+1/0) is shallow: no deeper state of its electron was found by a search that began in PBEsol, and a hydrogen-like model with a calculated band mass of 0.07 free-electron masses binds it by under 0.01 eV.", "At a charge of +2, it has 4 Te at 2.80 to 2.91 Å and 1 Mg at 3.30 Å, and one Mg atom has moved 3.2 Å away from it.", "At a charge of 0 it or the atoms near it can rearrange, but the best such structure that was found misses being stable by 0.25 eV where it comes nearest: it has 1 Mg at 2.73 Å, 3 Hg at 3.04 Å and 2 Te at 3.31 Å.", "These energies put the crystal 13 meV per atom above its competing phases of other formulas, which is within the functional's error, so it is taken as level with them, which narrows the chemical potentials' range or fixes them.", "No run was made at a negative charge, since the search stops where PBEsol shows no level of the defect's own for more electrons, so such a state isn't ruled out. At charges of +2 and 0, six of the structures began with this Hg exchanged with a nearby Mg, or in a further void, between cations. Low-lying results were relaxed at neighbouring charges too. The promising ones were relaxed with r²SCAN+rVV10 too, and were to count only where they lay over 0.05 eV below the best other structure. In VASP's runs with r²SCAN+rVV10, those led to a lower structure than the rest of the search did, by 0.36 eV at +2. At +2 this Hg has taken the place of one Mg, and lies 0.12 Å from that site. So the defect is there really Hg on Mg's site, with an interstitial Mg 3.30 Å away. At +2 that Mg has 4 Te at 2.85 Å, 5 Hg at 3.30 to 3.36 Å and 1 Mg at 3.42 Å. No barrier between the forms was calculated, so a higher one may persist, with other levels. With a shallow or a trapped carrier, the defect keeps the form that it has at the charge which binds that carrier. The distortions that might trap a carrier at +2 were sought only on the Hg and the atoms nearest it, which needn't include the displaced Mg. Once this Hg has the site of one Mg, and that atom lies about 5.1 Å away or more, the two are taken as separate defects, and aren't counted here. Those may together cost less.", "With the Fermi level less than 0.15 eV above the valence-band top its energy is below zero, so it would form until it had pushed the Fermi level back.", "Another form of this crystal is 1 meV per atom lower, so this one may be unstable to a distortion that this supercell can't hold.", "The remaining notes are on the crystal's structure and ground state.", "In r²SCAN+rVV10, a gap as narrow as this crystal's is often half the real one, or less."]}, "run_times": {"this_property": ["Our DFT code, r²SCAN single point, 2 runs (8 atoms): 5 s (32 k-points) and 10 s (128 k-points) on 4 vCPUs (Intel Xeon 6975P-C).", "Our DFT code, r²SCAN single point with band energies, 3 runs (8 atoms, 5×5×5 k-mesh): from 7 s (bands at 4 k-points) to 26 s (bands at 36 k-points) on 4 vCPUs, summing to 45 s.", "Our DFT code, HSE06 single point with band energies (8 atoms, 54 k-points, bands at 1 k-point): 41 s on 16 vCPUs (AMD EPYC).", "Our DFT code, r²SCAN DFPT permittivity and Born charges with their ground state (8 atoms, 32 k-points): 5.0 min on 4 vCPUs (Intel Xeon 6975P-C).", "Our DFT code, r²SCAN DFPT Γ-point phonons with their ground state (8 atoms, 32 k-points): 13 min on 4 vCPUs (Intel Xeon 6975P-C).", "pydefect, finite-size charge corrections, 15 runs: 2 to 4 s each on 4 vCPUs, summing to 42 s.", "Its runs, timed or not, include those on the perfect crystal, and any on an element, but not those behind its hull of competing phases."]}}